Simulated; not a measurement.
{"material": "amorphous SiO₂/largely crystalline HfO₂ with an oxide layer of 75% Sr and 25% Tc", "family": "dipole layers between amorphous silica and largely crystalline hafnia", "design": {"dopant": "Tc", "codopant": "Sr", "share": 75}, "added_cations_1e14_per_cm2": {"Sr": 5.44, "Tc": 1.81}, "method": "Learned potentials made this structure. NEP89 quenched the two films, and PET-MAD relaxed them, and then, with every mass set to 25 u, melted the middle of the stack at 5000 K, held it at 3200 K for 4.5 ps, cooled it to 1400 K in 9 ps and then to 100 K, and relaxed it. r²SCAN at 500 eV (PAW, Γ point, dipole correction) then relaxed it for up to 12 steps, towards 0.12 eV/Å. Atoms tagged 0 stayed where the potentials put them, and those tagged 2 moved as one body. The undoped stacks' and crystalline oxides' values were calculated beforehand in the DFT code, with the same PAW files. A threshold shift is the vacuum step of a blank, which is the same stack with a layer of HfO₂, less this stack's. In trials with Tc alone, no chain of bonds joined the silica to the hafnia in 8 of 11 cells. The shift of such a cell is that of two separate faces with the oxide between them, and not of a bonded gate stack.", "check_against_measurements": "This method missed its check: for six elements, differences between mean shifts were 0.32 V off, where 0.25 was allowed and predicting no change gives 0.44. That supports a large change's direction, and not its size. The other quantities are unchecked. Measured with Sr alone, in other stacks: the most negative of five caps of unknown dose (Kirsch et al., Applied Physics Letters, 2008), whose shifts were 0.25 to 0.6 V in size (Sivasubramani et al., VLSI Symposium 2007). No measured shift was compared for Tc.", "limits": "There is no silicon channel, gate metal or fixed charge, and the layer was put at the interface by hand. The potentials have no explicit long-range electrostatics. PET-MAD's energies favour large dipoles more than r²SCAN's do, so it probably exaggerates differences between layers. The slab's free faces can set its gap. The melt's height is fixed by an assumed volume for each oxide, which the added thickness mostly repeats.", "note": "This is one small glass. Its step scatters from glass to glass by 0.6 to 1.2 V, depending on the layer, so only the mean of many is a prediction. A state's shares are as the DFT code divides it among the atoms, and another division would give other shares.", "zero_of_the_shifts": "The blank only adds HfO₂ to HfO₂, which should shift nothing, yet its vacuum step lies 0.26 ± 0.05 V from that of the stack with no layer, for an unknown cause. So the zero of these shifts is unsure by about that much, and those from the blank were mostly more negative than the measured ones.", "threshold_shift_of_all_cells_V": {"mean": -0.883, "standard_error": 0.09, "cells": 110, "mean_from_the_stack_with_no_layer": -0.602}, "r2SCAN": {"vacuum_step_hafnia_less_silica_eV": -1.767, "slab_gap_eV": 0.552, "highest_filled_state_shares": {"Si": 0.05, "O": 0.94, "Hf": 0.0, "Sr": 0.01, "Tc": 0.0}, "lowest_empty_state_shares": {"Si": 0.0, "O": 0.49, "Hf": 0.01, "Sr": 0.01, "Tc": 0.49}, "threshold_shift_V": 1.145, "largest_force_left_eV_per_angstrom": 0.567, "dopants": {"Sr": {"effective_coordination_number": 5.57, "oxygen_bond_angstrom": 2.525, "share_of_its_oxygens_on_Si": 0.56, "share_of_its_oxygens_on_Hf": 0.36}, "Tc": {"effective_coordination_number": 3.91, "oxygen_bond_angstrom": 1.719, "share_of_its_oxygens_on_Si": 0.0, "share_of_its_oxygens_on_Hf": 0.38}}, "Si_O_Si_bridges": 43, "oxygens_on_one_Si": 10, "O_O_bonds": 0}, "structure_from_the_learned_potentials": {"cell_angstrom": [10.5, 10.5, 30.0], "elements": "Si O O Si Si O O O O Si O O O Si O Si O Si O O O O Si O Si Si Si Si O O Si O O O Si Si Si Si O O O O Si O O O Si O O O O O O O O Si O O O O O O O O O Si O Si O Si O Si O O O Hf O O Hf O Hf Hf Hf O O Hf Hf O Hf O O O Hf O Hf O O O O O Hf Hf O O Hf O Hf O O O O O O Hf Hf O O Hf O O O O O Hf O Hf O O O Hf O Hf O O O Hf Hf O O Hf O O O O O O Sr Sr Tc O O O Sr O Tc O O Sr O Sr O Sr O O O", "tags": "011110101110101011011100011100110011010010000101001111111101111000100001212211212121211222211211112122212211112111122122121122222212211212112121111111111111111111111", "positions_angstrom": [[6.169, 8.598, 8.489], [0.982, 0.223, 11.282], [9.857, 3.154, 9.749], [10.033, 10.134, 10.855], [8.005, 5.906, 11.676], [3.147, 6.063, 6.73], [3.792, 5.685, 10.51], [7.966, 6.501, 5.987], [5.423, 8.414, 10.009], [7.762, 10.308, 12.834], [2.097, 0.685, 13.578], [3.481, 0.656, 8.15], [7.812, 6.465, 13.218], [1.668, 5.991, 7.42], [7.535, 1.164, 13.615], [1.436, 3.488, 6.121], [3.269, 9.078, 14.692], [3.555, 10.321, 13.71], [7.749, 8.847, 8.681], [4.355, 3.458, 15.965], [4.933, 1.16, 10.16], [1.862, 7.157, 11.576], [9.06, 3.06, 6.467], [9.16, 4.525, 7.111], [2.323, 1.757, 8.338], [10.439, 3.866, 11.099], [4.996, 5.073, 11.426], [2.164, 6.118, 10.448], [2.502, 4.258, 5.108], [5.231, 5.897, 5.33], [8.884, 7.9, 9.398], [9.174, 4.751, 11.698], [0.892, 1.212, 8.859], [1.892, 6.64, 8.9], [5.401, 9.037, 11.543], [1.548, 1.421, 12.217], [6.396, 6.218, 6.474], [6.811, 7.617, 13.831], [6.425, 4.864, 7.411], [9.197, 1.808, 7.5], [6.682, 10.016, 11.652], [5.918, 7.503, 7.33], [6.14, 3.351, 6.834], [2.119, 2.193, 6.785], [5.834, 2.175, 7.904], [3.027, 2.858, 9.317], [3.899, 4.96, 5.758], [5.637, 7.835, 12.679], [10.445, 3.09, 5.526], [4.702, 3.563, 6.085], [3.324, 6.021, 15.682], [2.978, 2.055, 11.765], [1.212, 4.772, 10.707], [0.462, 2.665, 12.144], [6.563, 5.437, 11.091], [3.971, 2.408, 10.57], [5.046, 3.464, 11.084], [9.142, 0.675, 9.959], [7.493, 2.953, 5.952], [4.714, 5.15, 12.987], [8.399, 7.164, 10.749], [10.12, 8.823, 9.9], [5.367, 10.152, 17.326], [9.209, 6.753, 8.318], [0.376, 6.528, 6.5], [5.028, 0.92, 8.568], [9.23, 9.966, 12.24], [9.854, 1.72, 8.983], [5.696, 10.062, 8.068], [9.309, 6.097, 6.87], [1.32, 4.409, 7.481], [3.708, 4.789, 16.623], [7.282, 10.068, 23.074], [3.767, 8.601, 19.173], [2.029, 2.333, 24.84], [5.533, 3.704, 23.365], [7.378, 5.882, 19.136], [0.271, 8.56, 19.247], [3.784, 6.288, 24.467], [2.029, 8.657, 21.218], [2.032, 3.703, 23.367], [5.537, 10.012, 19.288], [9.032, 8.954, 23.367], [3.601, 0.709, 19.116], [5.535, 5.142, 24.891], [7.248, 2.003, 20.75], [0.317, 7.209, 20.7], [7.281, 7.542, 22.883], [0.284, 6.289, 24.467], [0.28, 7.541, 22.883], [9.032, 7.584, 24.84], [5.567, 8.689, 21.183], [1.986, 9.956, 19.581], [5.534, 10.393, 24.89], [1.835, 4.486, 19.331], [3.82, 3.549, 19.406], [9.018, 6.156, 21.019], [9.008, 3.418, 21.231], [2.029, 7.583, 24.842], [7.347, 0.587, 19.169], [2.031, 8.953, 23.369], [7.284, 6.289, 24.466], [3.777, 7.541, 22.884], [7.273, 8.549, 19.135], [0.282, 1.04, 24.465], [0.282, 10.067, 23.077], [0.257, 1.976, 20.796], [5.592, 3.431, 21.238], [2.018, 0.871, 21.058], [0.176, 3.28, 19.249], [0.278, 2.291, 22.881], [9.172, 1.806, 16.891], [0.257, 0.55, 19.266], [9.022, 4.643, 19.595], [7.263, 7.291, 20.721], [9.032, 10.392, 24.891], [3.776, 2.291, 22.881], [5.633, 4.598, 19.415], [0.284, 4.818, 23.078], [2.033, 10.392, 24.891], [1.953, 3.408, 21.187], [5.53, 2.334, 24.836], [2.28, 6.169, 20.488], [3.819, 7.444, 20.81], [2.035, 5.141, 24.892], [3.783, 1.04, 24.465], [9.03, 2.334, 24.836], [3.783, 4.817, 23.077], [5.53, 7.584, 24.839], [9.033, 3.705, 23.365], [7.276, 3.358, 19.223], [7.283, 1.04, 24.464], [3.782, 10.067, 23.077], [8.999, 0.884, 21.053], [5.394, 6.162, 20.681], [5.532, 8.955, 23.366], [3.752, 2.067, 20.764], [7.278, 2.293, 22.88], [5.478, 0.929, 20.825], [9.016, 9.94, 19.583], [9.034, 5.143, 24.891], [8.99, 8.668, 21.183], [7.283, 4.82, 23.075], [7.557, 9.096, 13.981], [10.189, 3.545, 15.017], [0.189, 5.8, 19.207], [3.486, 1.344, 16.62], [8.024, 7.037, 17.089], [0.214, 9.318, 16.547], [7.438, 3.331, 15.448], [9.041, 4.69, 17.316], [4.065, 9.753, 12.202], [7.124, 0.358, 15.856], [0.208, 7.666, 16.162], [8.993, 3.343, 16.17], [1.743, 9.828, 17.304], [4.607, 0.824, 14.433], [4.249, 7.984, 16.637], [4.789, 5.434, 17.767], [3.154, 6.942, 13.48], [6.377, 7.329, 15.348], [5.531, 2.986, 13.779], [2.327, 4.35, 17.435], [0.062, 10.197, 15.135], [9.117, 9.541, 17.324]]}, "structure_after_r2SCAN": {"cell_angstrom": [10.5, 10.5, 30.0], "elements": "Si O O Si Si O O O O Si O O O Si O Si O Si O O O O Si O Si Si Si Si O O Si O O O Si Si Si Si O O O O Si O O O Si O O O O O O O O Si O O O O O O O O O Si O Si O Si O Si O O O Hf O O Hf O Hf Hf Hf O O Hf Hf O Hf O O O Hf O Hf O O O O O Hf Hf O O Hf O Hf O O O O O O Hf Hf O O Hf O O O O O Hf O Hf O O O Hf O Hf O O O Hf Hf O O Hf O O O O O O Sr Sr Tc O O O Sr O Tc O O Sr O Sr O Sr O O O", "tags": "011110101110101011011100011100110011010010000101001111111101111000100001212211212121211222211211112122212211112111122122121122222212211212112121111111111111111111111", "positions_angstrom": [[6.169, 8.598, 8.489], [0.911, 0.2, 11.295], [9.852, 3.154, 9.734], [9.968, 10.109, 10.852], [7.966, 5.863, 11.627], [3.147, 6.063, 6.73], [3.72, 5.758, 10.674], [7.966, 6.501, 5.987], [5.385, 8.378, 9.961], [7.671, 10.203, 12.852], [2.02, 0.621, 13.572], [3.481, 0.656, 8.15], [7.71, 6.369, 13.173], [1.668, 5.991, 7.42], [7.472, 1.022, 13.699], [1.436, 3.488, 6.121], [3.025, 8.885, 14.565], [3.409, 10.115, 13.607], [7.749, 8.847, 8.681], [3.587, 3.102, 15.714], [4.921, 1.167, 10.161], [1.65, 7.192, 11.516], [9.06, 3.06, 6.467], [9.16, 4.525, 7.111], [2.323, 1.757, 8.338], [10.423, 3.856, 11.084], [4.987, 5.076, 11.46], [2.078, 6.138, 10.45], [2.502, 4.258, 5.108], [5.231, 5.897, 5.33], [8.869, 7.888, 9.396], [9.159, 4.741, 11.659], [0.892, 1.212, 8.859], [1.892, 6.64, 8.9], [5.308, 8.977, 11.489], [1.498, 1.39, 12.212], [6.396, 6.218, 6.474], [6.651, 7.481, 13.742], [6.425, 4.864, 7.411], [9.197, 1.808, 7.5], [6.555, 9.981, 11.681], [5.918, 7.503, 7.33], [6.14, 3.351, 6.834], [2.119, 2.193, 6.785], [5.834, 2.175, 7.904], [2.999, 2.862, 9.326], [3.899, 4.96, 5.758], [5.516, 7.74, 12.574], [10.445, 3.09, 5.526], [4.702, 3.563, 6.085], [2.802, 5.732, 15.422], [2.962, 1.985, 11.778], [1.211, 4.742, 10.7], [0.458, 2.664, 12.139], [6.528, 5.405, 11.017], [3.93, 2.389, 10.565], [4.949, 3.474, 11.105], [9.123, 0.682, 9.956], [7.493, 2.953, 5.952], [4.788, 5.123, 13.036], [8.354, 7.148, 10.736], [10.098, 8.814, 9.891], [4.784, 9.772, 17.166], [9.209, 6.753, 8.318], [0.376, 6.528, 6.5], [5.028, 0.92, 8.568], [9.12, 9.887, 12.2], [9.854, 1.72, 8.983], [5.696, 10.062, 8.068], [9.309, 6.097, 6.87], [1.32, 4.409, 7.481], [3.057, 4.475, 16.371], [6.648, 9.64, 22.835], [3.16, 8.203, 18.953], [1.394, 1.905, 24.601], [4.898, 3.276, 23.126], [6.76, 5.481, 18.898], [-0.365, 8.164, 18.97], [3.15, 5.86, 24.228], [1.39, 8.251, 20.978], [1.398, 3.275, 23.128], [4.916, 9.621, 19.105], [8.397, 8.526, 23.128], [2.999, 0.319, 18.911], [4.901, 4.714, 24.652], [6.629, 1.604, 20.512], [-0.332, 6.823, 20.454], [6.647, 7.114, 22.644], [-0.35, 5.861, 24.228], [-0.355, 7.113, 22.644], [8.398, 7.156, 24.601], [4.944, 8.272, 20.948], [1.391, 9.57, 19.369], [4.9, 9.964, 24.651], [1.195, 4.124, 19.092], [3.174, 3.159, 19.134], [8.38, 5.741, 20.798], [8.376, 2.998, 20.996], [1.395, 7.154, 24.603], [6.743, 0.205, 18.935], [1.397, 8.525, 23.13], [6.65, 5.861, 24.227], [3.143, 7.113, 22.645], [6.697, 8.153, 18.908], [-0.352, 0.612, 24.226], [-0.352, 9.639, 22.838], [-0.356, 1.578, 20.562], [4.954, 3.032, 20.981], [1.408, 0.474, 20.841], [-0.44, 2.892, 19.022], [-0.356, 1.863, 22.642], [8.978, 1.489, 16.483], [-0.349, 0.158, 19.052], [8.392, 4.229, 19.372], [6.634, 6.876, 20.48], [8.398, 9.964, 24.652], [3.142, 1.863, 22.642], [5.006, 4.198, 19.145], [-0.35, 4.39, 22.838], [1.399, 9.963, 24.652], [1.335, 3.007, 20.952], [4.895, 1.906, 24.597], [1.633, 5.781, 20.252], [3.184, 7.03, 20.576], [1.401, 4.713, 24.653], [3.148, 0.612, 24.226], [8.395, 1.906, 24.597], [3.148, 4.389, 22.838], [4.896, 7.156, 24.6], [8.398, 3.277, 23.126], [6.652, 2.951, 18.977], [6.649, 0.612, 24.224], [3.147, 9.639, 22.838], [8.381, 0.473, 20.833], [4.75, 5.761, 20.405], [4.898, 8.527, 23.127], [3.13, 1.691, 20.52], [6.644, 1.865, 22.641], [4.864, 0.536, 20.617], [8.403, 9.555, 19.369], [8.399, 4.714, 24.652], [8.386, 8.249, 20.946], [6.649, 4.392, 22.836], [7.416, 8.936, 13.927], [9.157, 3.483, 14.512], [-0.472, 5.427, 18.97], [2.962, 0.878, 16.36], [7.683, 6.676, 16.948], [-0.297, 8.906, 16.392], [6.642, 2.742, 15.668], [8.474, 4.253, 17.102], [3.914, 9.633, 12.088], [6.598, 0.063, 15.782], [-0.309, 7.237, 16.111], [8.354, 2.966, 15.892], [1.215, 9.452, 17.137], [4.513, 0.517, 14.371], [3.901, 7.566, 16.47], [4.201, 5.033, 17.499], [3.012, 6.786, 13.309], [6.111, 7.161, 15.22], [5.046, 2.815, 13.739], [1.668, 4.183, 17.213], [-0.285, 9.636, 14.901], [8.585, 9.238, 17.072]]}, "run_times": ["melt and quench of 2 cells with the learned potential PET-MAD, 64 runs (165 atoms): 2,570 to 5,866 s each on 4 vCPUs (AMD EPYC, Intel Xeon).", "r²SCAN relaxation, 127 runs (165 atoms): 171 to 1,228 s each on 16 vCPUs (AMD EPYC, Intel Xeon).", "HSE06 single point, 4 runs (165 atoms): 699 to 2,235 s each on 16 vCPUs (AMD EPYC, Intel Xeon)."]}